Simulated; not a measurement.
{"formula": "LiTlCoF6", "space_group": "P4_2nm", "property": "orbital make-up of the electronic states", "method": {"name": "r²SCAN+U (U = 2.3 eV on Co), with Löwdin's projections of the states", "program": "our DFT code", "known_error": "In our tests on eleven compounds of Cr to Ni, VASP's U, which acts on other orbitals than our DFT code's, gave the d states 1 to 9 points more of the valence edge, in one made the lowest empty state another band's, and moved the d states' centre up by up to 0.4 eV and the anion's p down by up to 0.6 in the five where those were compared, while another choice of orbitals often changes a share by 10 to 60% of itself."}, "notes": ["Our DFT code projects the states on free atoms' orbitals, made orthogonal by Löwdin's method, and our own script averages over energy, so counts and shares are approximate.", "A shell's centre is the mean energy of the middle 80% of its filled states, over all its element's atoms, and its marks are the means around their 10% and 90% points. Its count includes its share of the bonds, so a formally empty shell has one too.", "What a shell has below the lowest energy that is counted, as in the 2s bands of N, O and F, is left out, so its count can be short.", "Energies are from the valence-band top, and states are counted down to −12 eV, or −17 for Tl 6s. A shell may have gaps between its marks, so its centre is a mean and needn't be a level. Weight in a distant band can pull a mark far out, and the centre too.", "The U lowers the filled states of the shell that it acts on and raises the empty ones, so these figures depend on its size.", "The shares of the highest filled and the lowest empty state are means over any states that are degenerate with them. Those within 0.3 eV can differ, since a flatter band nearby can outweigh that state.", "The rest of the states lies in shells that aren't named, such as most elements' outer s, or in no orbital, as between the atoms. Most metals' empty p shells aren't projected on, so their neighbours' counts and shares take in part of that weight.", "These states are calculated without spin–orbit coupling, which would split Tl 6p.", "The remaining notes are on the crystal's structure and ground state.", "In our tests on five chlorides and bromides, the gap in r²SCAN with a U was up to 1.5 eV too narrow. We have tested no fluoride, whose gap may be several eV too narrow.", "r²SCAN+U can choose the wrong magnetic order, or give one to a crystal that really has none."], "caution": "The crystal's structure or ground state is in some doubt; see the notes after the results.", "structure": {"cell": {"a": 4.819, "c": 9.719}, "sites": [["Li", "2a", 0, 0, 0], ["Tl", "2a", 0, 0, 0.3342], ["Co", "2a", 0, 0, 0.6676], ["F", "4c", 0.1829, 0.1829, 0.8346], ["F", "4c", 0.1993, 0.1993, 0.5098], ["F", "4c", 0.203, 0.203, 0.1609]], "relaxed_in": "r²SCAN+U (U = 2.3 eV on Co)", "starting_structure": "a calculated one from the Alexandria database"}, "values": {"filled_shells": {"Tl 6s": {"electrons_per_atom": 0.6, "centre_eV": -6.61, "lower_mark_eV": -6.9, "upper_mark_eV": -4.2}, "Tl 6p": {"electrons_per_atom": 0.5, "centre_eV": -4.57, "lower_mark_eV": -5.5, "upper_mark_eV": -3.1}, "Co 3d": {"electrons_per_atom": 7.1, "centre_eV": -2.05, "lower_mark_eV": -5.1, "upper_mark_eV": -0.1}, "F 2p": {"electrons_per_atom": 5.7, "centre_eV": -3.64, "lower_mark_eV": -5.5, "upper_mark_eV": -2.3}}, "shares_within_0.3_eV_of_the_valence_band_top_percent": {"Co 3d": 88, "F 2p": 11, "Tl 6s": 1, "the rest": 1}, "shares_within_0.3_eV_of_the_conduction_band_bottom_percent": {"Tl 6s": 44, "F 2p": 24, "Tl 6p": 1, "the rest": 31}, "shares_of_the_highest_filled_state_percent": {"Co 3d": 87, "F 2p": 13}, "shares_of_the_lowest_empty_state_percent": {"Tl 6s": 43, "F 2p": 21, "the rest": 36}}, "ground_state": {"method": "r²SCAN+U", "program": "our DFT code", "energy_above_hull_meV_per_atom": 25, "magnetic_order": "antiferromagnetic", "kind_of_order_is_decided_in_this_method": false}, "notes_on_the_results": {"notes": ["The remaining notes are on the crystal's structure and ground state.", "The magnetic order is undecided, since the lowest states are too close to rank with confidence.", "The gap depends on the order: in r²SCAN+U and on the same k-points, another state, with a net moment of 3.0 μB per formula unit, has a gap that is 0.08 eV narrower.", "The electrons with a U may settle in several states, and this is the lowest that a search found in this cell."]}, "run_times": {"this_property": ["Our DFT code, r²SCAN+U single point with density of states (36 atoms, 45 k-points, 432-point k-mesh for the density of states, spin-polarised): 8.1 min on 16 vCPUs (Intel Xeon)."]}}